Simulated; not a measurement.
{"material": "amorphous Zn₂₈In₂₅Sn₂₅Hf₂₂ oxide", "family": "amorphous oxide semiconductors", "design": {"base": "Sn", "second": "Hf", "second_percent": 22, "third": "Zn", "third_percent": 28, "fourth": "In", "fourth_percent": 25}, "nominal_atomic_percent": {"Hf": 8.48, "In": 9.63, "O": 61.46, "Sn": 9.63, "Zn": 10.79}, "method": "One cell of this glass, which learned potentials quenched from the melt and DFT then relaxed. One cell's values scatter about the glass's. Springs kept the hot anions from pairing. So fast a quench leaves more disorder than a real glass has, and the composition may really crystallise or unmix. VASP then calculated the cells in r²SCAN+rVV10 at one k-point, without spin. A cell counts as relaxed if no force is over 0.15 eV/Å. A learned potential proposes how the ions follow a strain or a field, and directions in which it slides are pinned. That can leave one cell's modulus a fifth too high. The moduli are Voigt's averages, an upper bound. Neighbours are counted within 1.32 times the cation's usual distance to its three nearest anions, and their means are over the cations. The mean bond length averages each kind of bond's median. The formation energy is from the elements' crystals and molecules, whose runs had their own cutoff and k-meshes, with no correction. The electrons' responses are plain r²SCAN's. The spectrum is of independent electrons on a finer mesh, with the empty bands raised by HSE06's shift. Tauc's line is fitted where α is 30,000 to 200,000 per cm, and no gap is given where it ends well below the cells' lowest transitions. The index is at 633 nm, from ε∞ in a finite field, with that spectrum's dispersion.", "check_against_measurements": {"summary": "Against measurements on dense films and bulk glasses of oxides and oxynitrides, this method's mean error, and its root-mean-square error in a change, were: density 1% low and 5% (45 cases); Young's modulus 18% low and 21% (29 cases); index 1% high and 3% (34 cases); dielectric constant κ 3% low and 37% (76 cases); Tauc gap 13% low and 23% (31 cases, and 1 with no value). Over amorphous materials of all sorts, they were 1% high and 2% for 50 bond lengths, and 1% high and 13% for 53 coordination numbers. No formation energy or thermal conductivity was compared.", "properties": {"density": {"bar": "met", "least_change_taken_as_resolved": "12%"}, "Young's modulus": {"bar": "missed, with an error in a change of 21% (23% among films), against a bar of 11% and 64% for predicting no change", "least_change_taken_as_resolved": "26%"}, "refractive index": {"bar": "missed, with an error in a change of 4.1% among films, against a bar of 3.5% and 19% for predicting no change", "least_change_taken_as_resolved": "7%"}, "dielectric constant κ": {"bar": "missed, with an error in a change of 37% (45% among films), against a bar of 15% and 90% for predicting no change", "least_change_taken_as_resolved": "57%"}, "mean bond length": {"bar": "missed, with an error in a change of 2.7% among films, against a bar of 2% and 22% for predicting no change", "least_change_taken_as_resolved": "4%"}, "mean coordination number": {"bar": "missed, with an error in a change of 13% (15% among films), against a bar of 10% and 69% for predicting no change", "least_change_taken_as_resolved": "17%"}}}, "atoms_in_the_cell": {"Hf": 9, "In": 10, "O": 64, "Sn": 10, "Zn": 11}, "density_g_per_cm3": 7.297, "youngs_modulus_gpa": 124.673, "mean_coordination": 5.625, "mean_bond_length_angstrom": 2.099, "formation_energy_ev_per_atom": -2.213, "bulk_modulus_gpa": 129.579, "shear_modulus_gpa": 46.532, "failures": [], "structure_from_the_learned_potential": {"cubic_cell_side_angstrom": 10.904, "positions_angstrom": {"Hf": [[5.277, 2.448, 10.599], [2.77, 9.034, 0.474], [3.246, 10.469, 5.148], [9.536, 6.423, 3.524], [7.845, 4.368, 9.301], [0.123, 8.86, 9.166], [7.925, 9.2, 8.93], [2.962, 4.621, 1.652], [6.466, 0.919, 2.965]], "In": [[0.832, 7.122, 5.799], [3.115, 7.814, 7.926], [0.819, 1.101, 1.669], [10.411, 1.025, 8.094], [4.928, 4.932, 7.693], [8.657, 9.688, 1.664], [6.536, 4.816, 3.289], [9.098, 3.098, 2.299], [8.501, 1.301, 10.552], [5.168, 10.377, 8.249]], "O": [[2.247, 5.331, 3.503], [8.552, 5.146, 7.572], [0.185, 5.139, 6.313], [7.687, 8.812, 6.951], [5.019, 6.093, 4.08], [4.047, 8.539, 3.907], [2.28, 3.3, 5.349], [9.558, 7.407, 5.549], [7.1, 0.359, 9.137], [3.035, 0.663, 6.88], [6.187, 3.33, 8.455], [3.191, 3.715, 7.975], [4.073, 3.957, 0.024], [3.927, 6.306, 9.133], [5.969, 6.545, 6.962], [5.021, 3.79, 5.886], [1.196, 8.046, 10.576], [2.84, 6.622, 1.282], [10.201, 10.198, 5.014], [7.199, 2.799, 3.178], [6.513, 6.691, 1.851], [1.819, 9.018, 5.33], [0.915, 10.371, 8.141], [4.665, 8.497, 0.78], [5.724, 0.903, 6.808], [8.326, 5.032, 2.057], [3.229, 6.43, 6.107], [4.282, 9.088, 6.635], [1.062, 7.575, 7.841], [4.669, 0.675, 4.048], [9.994, 6.911, 1.527], [8.806, 0.379, 6.947], [10.248, 2.33, 0.589], [2.059, 2.716, 2.254], [8.809, 8.402, 3.263], [6.815, 5.929, 10.073], [8.167, 0.854, 1.604], [8.123, 8.45, 0.051], [2.022, 0.087, 0.113], [9.457, 7.772, 8.717], [9.4, 5.161, 10.312], [3.295, 9.509, 9.227], [1.893, 0.311, 3.828], [10.881, 2.198, 6.379], [8.892, 2.498, 8.786], [10.646, 10.248, 1.988], [4.302, 1.161, 9.37], [7.198, 3.017, 10.848], [9.614, 10.42, 9.664], [4.443, 3.828, 2.994], [7.809, 0.183, 4.399], [6.556, 9.938, 2.188], [2.099, 9.072, 2.266], [7.945, 5.629, 4.676], [10.411, 1.889, 3.466], [1.369, 4.682, 0.406], [0.547, 7.416, 3.714], [6.026, 8.702, 9.123], [1.153, 2.113, 8.883], [8.221, 2.722, 5.83], [0.767, 4.699, 8.787], [10.281, 4.511, 3.735], [6.546, 8.366, 4.531], [5.122, 1.503, 1.401]], "Sn": [[2.427, 0.54, 8.992], [5.626, 8.284, 2.601], [3.66, 4.702, 4.761], [1.291, 3.575, 7.149], [5.02, 7.537, 5.517], [0.661, 9.538, 3.657], [7.369, 1.772, 7.436], [8.225, 6.476, 0.607], [9.463, 1.229, 5.122], [8.374, 9.181, 5.1]], "Zn": [[5.352, 7.262, 10.273], [2.568, 7.31, 3.147], [4.216, 2.202, 6.655], [0.002, 3.72, 10.317], [9.235, 4.397, 5.704], [7.875, 6.686, 6.513], [2.624, 4.834, 9.622], [10.279, 5.951, 8.228], [3.72, 1.883, 2.852], [0.783, 6.496, 0.82], [0.921, 3.38, 3.924]]}}, "structure_relaxed_by_dft": {"cubic_cell_side_angstrom": 10.896, "positions_angstrom": {"Hf": [[5.293, 2.447, 10.582], [2.766, 9.005, 0.47], [3.249, 10.459, 5.145], [9.528, 6.428, 3.508], [7.852, 4.357, 9.29], [0.116, 8.843, 9.149], [7.903, 9.203, 8.924], [2.976, 4.621, 1.642], [6.465, 0.916, 2.971]], "In": [[0.844, 7.102, 5.783], [3.106, 7.809, 7.92], [0.823, 1.097, 1.678], [10.405, 1.024, 8.09], [4.928, 4.934, 7.699], [8.654, 9.67, 1.652], [6.529, 4.807, 3.295], [9.086, 3.093, 2.286], [8.507, 1.295, 10.55], [5.152, 10.375, 8.231]], "O": [[2.255, 5.33, 3.495], [8.543, 5.135, 7.56], [0.189, 5.131, 6.296], [7.658, 8.817, 6.948], [5.018, 6.094, 4.087], [4.039, 8.548, 3.913], [2.288, 3.294, 5.343], [9.555, 7.405, 5.543], [7.088, 0.37, 9.136], [3.046, 0.645, 6.891], [6.175, 3.328, 8.472], [3.188, 3.713, 7.96], [4.089, 3.956, 0.022], [3.916, 6.301, 9.125], [5.96, 6.548, 6.96], [5.03, 3.799, 5.892], [1.164, 8.035, 10.577], [2.853, 6.625, 1.266], [10.199, 10.191, 5.015], [7.201, 2.794, 3.19], [6.514, 6.689, 1.862], [1.814, 9.008, 5.332], [0.91, 10.364, 8.139], [4.668, 8.497, 0.783], [5.72, 0.912, 6.792], [8.32, 5.026, 2.051], [3.218, 6.421, 6.107], [4.271, 9.091, 6.626], [1.05, 7.562, 7.834], [4.668, 0.658, 4.048], [9.965, 6.931, 1.517], [8.801, 0.369, 6.947], [10.245, 2.32, 0.588], [2.065, 2.724, 2.245], [8.798, 8.405, 3.269], [6.797, 5.912, 10.058], [8.163, 0.855, 1.611], [8.096, 8.435, 0.037], [2.008, 0.075, 0.122], [9.429, 7.764, 8.706], [9.4, 5.152, 10.305], [3.277, 9.486, 9.235], [1.895, 0.312, 3.825], [0.007, 2.167, 6.365], [8.895, 2.499, 8.775], [10.627, 10.249, 2.0], [4.294, 1.158, 9.37], [7.217, 3.017, 10.851], [9.597, 10.404, 9.663], [4.45, 3.828, 2.989], [7.807, 0.185, 4.405], [6.558, 9.936, 2.183], [2.099, 9.077, 2.264], [7.939, 5.63, 4.67], [10.404, 1.895, 3.458], [1.377, 4.672, 0.406], [0.54, 7.405, 3.694], [6.003, 8.704, 9.117], [1.155, 2.113, 8.883], [8.233, 2.72, 5.832], [0.76, 4.694, 8.772], [10.283, 4.523, 3.712], [6.536, 8.38, 4.531], [5.133, 1.51, 1.403]], "Sn": [[2.418, 0.533, 9.001], [5.621, 8.286, 2.601], [3.664, 4.699, 4.761], [1.29, 3.571, 7.136], [5.018, 7.542, 5.514], [0.661, 9.53, 3.655], [7.368, 1.767, 7.425], [8.205, 6.463, 0.597], [9.472, 1.227, 5.115], [8.369, 9.178, 5.105]], "Zn": [[5.344, 7.254, 10.272], [2.573, 7.308, 3.141], [4.206, 2.21, 6.665], [0.016, 3.706, 10.312], [9.225, 4.402, 5.692], [7.869, 6.684, 6.511], [2.615, 4.83, 9.612], [10.271, 5.958, 8.221], [3.718, 1.875, 2.848], [0.77, 6.484, 0.827], [0.931, 3.39, 3.907]]}}, "run_times": ["melt and quench on the learned potential PET-MAD-S 1.6 (with VASP's single points, to correct its pressure), 6 runs (101 to 104 atoms): 3,862 to 5,565 s each on 16 vCPUs (AMD EPYC).", "r²SCAN+rVV10 relaxation in VASP, 6 runs (101 to 104 atoms): 632 to 2,622 s each on 16 vCPUs (AMD EPYC, Intel Xeon).", "r²SCAN response to a field in VASP, 4 runs (101 to 104 atoms): 1,612 to 3,563 s each on 16 vCPUs (AMD EPYC, Intel Xeon).", "r²SCAN+rVV10 force constants in VASP, 4 runs (101 to 104 atoms): 1,373 to 3,755 s each on 16 vCPUs (AMD EPYC, Intel Xeon).", "r²SCAN+rVV10 elastic constants in VASP, 6 runs (101 to 104 atoms): 2,218 to 11,100 s each on 16 vCPUs (AMD EPYC, Intel Xeon).", "HSE06 levels in VASP, 4 runs (101 to 104 atoms): 287 to 420 s each on 16 vCPUs (AMD EPYC, Intel Xeon).", "r²SCAN optical spectrum in VASP, 4 runs (101 to 104 atoms): 2,217 to 3,214 s each on 16 vCPUs (AMD EPYC)."]}